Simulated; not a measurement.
{"fragment": "Mo(CO)4", "formula": "MoC4O4", "face": "hexagonal MoSi₂(10-11)", "about": "Part of a network of reactions for the thermal atomic layer deposition of MoSi2 on itself. The slab was cut from the crystal at rev-vdW-DF2's lattice (a = 4.612, c = 6.600 Å), and is 6.8 Å thick, with its lowest 45% of atoms held and Si outermost. In rev-vdW-DF2 it had the lowest surface energy, by only 0.7%, of 24 endings of 6 low-index faces that aren't polar, each in its smallest cell, at chemical potentials midway between those of the film's equilibria with its two neighbouring solids. In rev-vdW-DF2's tests of this slab with Cl, CO and an adatom, a finer k-mesh than the energies' moved an energy of adsorption by up to 0.02 eV (1.5%), a wider cell (where the site was the same) by 0.02 eV (1.3%), and more held layers by 0.03 eV (2.0%), where the percentages are of those energies' mean size. The solid MoSi2 of a cycle's reactions is the usual form, against which this one's static energy is +0.028 eV an atom in rev-vdW-DF2. The film is taken to be this form of the crystal, though it may grow in another, or be amorphous.", "method": "Plane-wave PAW DFT. rev-vdW-DF2 made the structures and vibrations, from starts that learned potentials proposed, and r²SCAN+rVV10, optB88-vdW and RPBE are single points on those structures. optB88-vdW is close kin to rev-vdW-DF2, so their agreement shows little, and RPBE has no dispersion, so it binds large fragments too weakly. A star marks what is adsorbed. Each fragment is alone in its cell on a clean face, where a film that grows is crowded and rough. Energies are electronic, with no zero-point energy unless they say so. The slab is Mo18Si42, with its lowest 27 atoms held, in a cell of 1.07 nm² by 22.5 Å, with a dipole correction. Its k-mesh is 2×2 shifted for structures and 3×3 for energies, which are extrapolated from a Gaussian smearing of 0.2 eV. Each energy had a search for lower electronic states. rev-vdW-DF2's also tested for a magnet, and the other methods have spin only where it found one. Free molecules and solids were relaxed in rev-vdW-DF2 too, in cells and meshes of their own, and each method has one cutoff for them and the slab. Atoms count as bonded within 1.22 times the sum of their covalent radii plus 0.1 Å, and hollows of different stacking aren't told apart. Wavenumbers are with the slab held still, so by the reduced mass the stretch of a bond to one of its atoms is too low, by up to about half where that atom is much the lighter.", "search": "The learned potential PET-MAD relaxed 112 starts, which were made by docking it at random sites. It then tried 96 changes to the lowest. Another learned potential relaxed 144 more starts. DFT relaxed 5 of the proposed structures.", "known_errors": ["Against 9 binding energies of H, O and small molecules on Ru, Rh and Ir, derived from measurements, the mean absolute error was 0.33 eV (29% of the mean size) in rev-vdW-DF2, 0.49 (43%) in r²SCAN+rVV10, 0.33 (29%) in optB88-vdW and 0.29 (25%) in RPBE. In rev-vdW-DF2, all of them were too strong. RPBE's error is mostly that of NH₃ and two alkanes, which it binds too weakly or not at all. In rev-vdW-DF2, 7 differences between them of over 0.2 eV (0.61 on average) were 25% off, and 100% had the right sign. So rev-vdW-DF2 missed our pass mark (0.2 eV and 25%, with differences under 50% off and 85% right in sign). Trends between faces are barely tested. No measured case had a halogen, a precursor or a large ligand, or was on Mo or a compound.", "In all 26 whole reactions that were checked against tabulated enthalpies (of metal halides, carbonyls and RuO₄), all four methods put the way from the gaseous precursor to the film too far uphill, by a mean 1.6 to 1.9 eV a molecule (47% to 57% of the mean size). Their spread doesn't show this error, and how it's shared among the steps is unknown.", "A random 75 early fragments were searched again, about three times as hard and from another seed. In rev-vdW-DF2 that found a state over 0.1 eV lower (3% of a mean formation energy) in 6 of them, by at most 0.8 eV. The larger ones among them had had about 50 to 65 starts on PET-MAD, where later ones have 112."], "first_starts_that_became_something_else_on_PET-MAD": {"Mo(CO)3* + CO*": 8, "Mo(OCCO)(CO)2*": 3, "MoC(CO)3* + O*": 2, "Mo(OCCO)C(CO)* + O*": 1}, "formation_energy_eV": {"reaction": "Mo(solid) + 4 CH4(g) + 4 H2O(g) → Mo(CO)4* + 12 H2(g)", "rev-vdW-DF2": 5.96, "r²SCAN+rVV10": 6.93, "optB88-vdW": 5.59, "RPBE": 7.62, "range": "2.03 eV, 31% of their mean size (1.34 eV without RPBE)", "signs": "agree"}, "in_rev-vdW-DF2": {"bonded": "Mo to 1 Mo and 4 Si; C to 1 Mo and 1 Si; O to 1 Mo and 1 Si", "bonds_to_the_slab_Å": {"Mo1–Si(s)": [2.57, 2.71, 2.72, 2.82], "Mo1–Mo(s)": [3.07], "C6–Mo(s)": [2.09], "C6–Si(s)": [2.13], "O7–Si(s)": [1.88], "O7–Mo(s)": [2.31]}, "own_bonds_Å": {"Mo1–C2": 2.04, "C2–O3": 1.15, "Mo1–C4": 2.02, "C4–O5": 1.15, "Mo1–C6": 2.15, "C6–O7": 1.36, "Mo1–C8": 2.0, "C8–O9": 1.16}, "bader_charge_e": -1.31, "bader_charges_e": {"Mo1": 1.02, "C2": 0.85, "O3": -1.1, "C4": 0.86, "O5": -1.1, "C6": -0.27, "O7": -1.28, "C8": 0.8, "O9": -1.1}, "work_function_eV": {"clean": 5.07, "with_it": 5.2}, "d_band_centre_of_the_bonded_atoms_when_clean_eV": -0.19, "largest_move_of_a_slab_atom_Å": 0.55, "wavenumbers_cm-1": "41 54 56 75 77 88 127 137 161 278 321 372 395 406 412 423 442 450 477 504 505 538 553 981 1949 1974 2010", "poses_and_their_eV_above_it_on_the_structures_mesh": [["Mo to 1 Mo and 4 Si; C to 1 Mo and 1 Si; O to 1 Mo and 1 Si", 0.0], ["Mo to 1 Mo and 4 Si; C to 1 Mo and 1 Si; O to 1 Mo", 0.07], ["Mo to 1 Mo and 4 Si; C to 2 Mo and 1 Si; O to 1 Mo", 0.07], ["Mo to 1 Mo and 2 Si; C to 1 Mo and 1 Si; O to 2 Si", 0.08], ["Mo to 1 Mo and 4 Si", 0.27]], "structure_Å": "Mo1 0.00 0.00 1.17; C2 1.45 -0.93 2.27; O3 2.24 -1.43 2.94; C4 0.16 1.56 2.43; O5 0.21 2.46 3.15; C6 -0.93 1.61 0.08; O7 -1.72 2.66 0.43; C8 -1.38 -0.72 2.42; O9 -2.19 -1.12 3.14; Mo(s) 0.31 1.33 -1.58; Si(s) 1.26 -1.12 -0.95; Si(s) -2.01 -0.16 -0.42; Si(s) 2.41 1.00 0.12; Si(s) -0.67 -2.39 0.05; Mo(s) -0.99 4.11 -1.21; Si(s) -3.57 2.50 0.10"}, "run_times": ["a search for a fragment's poses with the learned potential PET-MAD (69 atoms): 992 s on 16 vCPUs (Intel Xeon).", "relaxations with a learned potential, and not DFT (69 atoms): 42 s on one shared H100.", "rev-vdW-DF2 relaxation of a slab, 6 runs (60 to 69 atoms): 35 to 289 s each on 16 vCPUs (AMD EPYC, Intel Xeon).", "rev-vdW-DF2 single point on a slab, with a search for lower electronic states, 4 runs (60 to 69 atoms): 17 to 223 s each on 16 vCPUs (AMD EPYC, Intel Xeon).", "r²SCAN+rVV10 single point on a slab, with a search for lower electronic states, 2 runs (60 to 69 atoms): 61 to 64 s each on 16 vCPUs (AMD EPYC).", "optB88-vdW single point on a slab, with a search for lower electronic states, 2 runs (60 to 69 atoms): 35 to 101 s each on 16 vCPUs (Intel Xeon).", "RPBE single point on a slab, with a search for lower electronic states, 2 runs (60 to 69 atoms): 22 to 34 s each on 16 vCPUs (AMD EPYC, Intel Xeon).", "rev-vdW-DF2 force constants of an adsorbate by finite differences in the DFT code, 2 runs (69 atoms): 235 to 579 s each on 16 vCPUs (AMD EPYC, Intel Xeon)."]}